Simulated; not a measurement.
{"fragment": "SiH3SiHSiH3", "formula": "Si3H7", "covered_by": "W*, 23 in the cell, or 18.5 a nm²", "face": "tetragonal WSi₂(112)", "about": "Part of a network of reactions for the thermal atomic layer deposition of WSi2 on itself. The slab was cut from the crystal at rev-vdW-DF2's lattice (a = 3.226, c = 7.858 Å), and is 8.4 Å thick, with its lowest 57% of atoms held and Si outermost. In rev-vdW-DF2 it had the lowest surface energy of 19 endings of 9 low-index faces that aren't polar, each in its smallest cell, at chemical potentials midway between those of the film's equilibria with its two neighbouring solids. In rev-vdW-DF2's tests of this slab with Cl, CO and an adatom, a finer k-mesh than the energies' moved an energy of adsorption by up to 0.005 eV (0.3%), a wider cell (where the site was the same) by 0.04 eV (2.4%), and more held layers by 0.09 eV (5.5%), where the percentages are of those energies' mean size. Its outer atoms shift off their symmetric places, in patterns that lie within 0.02 eV a cell of one another. The film is taken to be this form of the crystal, though it may grow in another, or be amorphous.", "method": "Plane-wave PAW DFT in our DFT code. rev-vdW-DF2 made the structures and vibrations, from starts that learned potentials proposed, and r²SCAN+rVV10, optB88-vdW and RPBE are single points on those structures. optB88-vdW is close kin to rev-vdW-DF2, so their agreement shows little. RPBE has no dispersion, so it binds large fragments too weakly, to the slab and to each other. A star marks what is adsorbed. Energies are electronic, with no zero-point energy unless they say so. PET-MAD ran with D3 dispersion. The slab is W24Si60, with its lowest 48 atoms held, in a cell of 1.24 nm² by 27.5 Å, with a dipole correction. Its k-mesh is 2×2 shifted for structures and 3×3 for energies, which are extrapolated from a Gaussian smearing of 0.2 eV. Each energy had a search for lower electronic states. rev-vdW-DF2's also tested for a magnet, and the other methods have spin only where it found one. In a bond or a structure the slab's atoms are marked (s) and the layer's (l), and z is from the slab's highest atom under the layer alone. Atoms count as bonded within 1.22 times the sum of their covalent radii plus 0.1 Å, and hollows of different stacking aren't told apart. Wavenumbers are with the slab held still, so by the reduced mass the stretch of a bond to one of its atoms is too low, by up to about half where that atom is much the lighter. The layer is held still too, so the stretch of a heavy atom's bond to one of its light atoms can be several times too low. The layer serves as the surface. Its atoms stay near their places in the lowest arrangement found in which all touch the slab, and none of the slab's moves by over about 1.8 Å. Each energy is taken against that layer alone. Whatever the equation names is added to the whole layer. Whether such a layer would form, or last at a process's temperature, isn't tested here.", "the_layer_alone_in_rev-vdW-DF2": {"copies_by_their_bonds": {"W to 1 Si": 8, "W to 5 Si and 2 W": 5, "W to 2 Si": 4, "W to 3 Si and 1 W": 3, "W to 2 Si and 1 W": 2, "W to 5 Si and 1 W": 1}, "contacts_of_bonding_length_between_copies": {"W–W": 73}}, "known_errors": ["Against 9 binding energies of H, O and small molecules on Ru, Rh and Ir, derived from measurements, the mean absolute error was 0.33 eV (29% of the mean size) in rev-vdW-DF2, 0.49 (43%) in r²SCAN+rVV10, 0.33 (29%) in optB88-vdW and 0.29 (25%) in RPBE. In rev-vdW-DF2, all of them were too strong. RPBE's error is mostly that of NH₃ and two alkanes, which it binds too weakly or not at all. In rev-vdW-DF2, 7 differences between them of over 0.2 eV (0.61 on average) were 25% off, and 100% had the right sign. So rev-vdW-DF2 missed our pass mark (0.2 eV and 25%, with differences under 50% off and 85% right in sign). Trends between faces are barely tested. No measured case had a halogen, a precursor or a large ligand, or was on Mo or a compound.", "That check is of clean faces. Among spectators only two values were checked, water's binding among O on Ru and CO's barrier to burning among O on Rh (with 0.44 of a layer, against the measured 0.5), and the mean absolute error was 0.18 eV (20% of the mean size) in rev-vdW-DF2, 0.33 (37%) in r²SCAN+rVV10, 0.18 (21%) in optB88-vdW and 0.27 (30%) in RPBE. These are too few for a pass.", "A lower arrangement may exist. A fragment that is no step's reactant has seldom had such a start.", "Of 161 random states and tops on covered faces, a search twice as long from another seed found one lower by over 0.1 eV for 29 (18%), by 1.12 eV at most, and only a higher one for 25. It found one for 1 of the 2 that had none.", "In 14 random cases with no spin in the narrower cells, VASP's r²SCAN+rVV10 gave the saddles' heights over their two ends within 0.008 eV of this program's on average (1.0% of their mean size), and 0.04 eV at worst."], "search": "The learned potential PET-MAD relaxed 112 starts, and then 64 changes to the lowest. Another learned potential relaxed the lowest again, with more starts. DFT relaxed 2 of the proposed structures.", "reaction": "3 SiH4(g) → SiH3SiHSiH3* + 2.5 H2(g)", "its_energy_eV": {"covered": {"rev-vdW-DF2": -5.49, "r²SCAN+rVV10": -6.18, "optB88-vdW": -5.11, "RPBE": -4.18, "range": "2.00 eV, 38% of their mean size (1.07 eV without RPBE)", "signs": "agree"}, "clean": {"rev-vdW-DF2": -1.13, "r²SCAN+rVV10": -1.15, "optB88-vdW": -1.16, "RPBE": -0.31}}, "rise_from_the_clean_face_eV": {"rev-vdW-DF2": -4.36, "r²SCAN+rVV10": -5.03, "optB88-vdW": -3.95, "RPBE": -3.86, "range": "1.17 eV, 27% of their mean size (1.08 eV without RPBE)", "signs": "agree"}, "in_rev-vdW-DF2": {"bonded": "Si to 3 W (×2); H to 1 W (×4); Si to 2 W", "bonded_on_the_clean_face": "Si to 1 Si", "bonds_to_the_slab_Å": {"Si1–W(l)": [2.56, 2.59, 2.67], "H2–W(l)": [1.78], "H4–W(l)": [1.92], "Si5–W(l)": [2.55, 2.58, 2.69], "H6–W(l)": [1.9], "Si7–W(l)": [2.58, 2.68], "H8–W(l)": [1.84]}, "own_bonds_Å": {"Si1–H2": 1.81, "Si1–H3": 1.49, "Si1–H4": 1.67, "Si1–Si5": 2.55, "Si5–H6": 1.71, "Si5–Si7": 2.68, "Si7–H8": 1.75, "Si7–H9": 1.5, "Si7–H10": 1.5}, "bader_charge_e": -1.19, "bader_charges_e": {"Si1": 1.21, "Si5": 0.14, "Si7": 1.5}, "work_function_eV": {"the_layer_alone": 4.53, "with_it": 4.78}, "wavenumbers_cm-1": "83 154 175 185 212 254 278 294 314 343 387 440 508 533 594 644 652 720 868 870 938 1032 1198 1361 1386 1545 1722 2105 2116 2124", "structure_Å": "Si1 0.00 0.00 3.88; H2 -1.80 -0.09 3.80; H3 -0.28 0.63 5.21; H4 0.40 -1.54 4.37; Si5 2.45 0.67 4.05; H6 2.32 2.34 4.38; Si7 4.94 -0.28 4.36; H8 6.57 -0.91 4.24; H9 4.50 -1.43 5.21; H10 5.31 0.85 5.28; W(l) 1.20 0.49 1.67; W(l) -1.88 -0.52 2.07; W(l) 0.57 -2.15 2.56; W(l) 3.93 0.16 2.03; W(l) 2.24 2.74 2.52; W(l) 6.63 -0.98 2.40"}, "doubts": ["Some of these results are doubtful; see the notes after them."], "notes_on_the_results": {"doubts": ["In rev-vdW-DF2 1 of 2 starts of SiH3SiHSiH3* didn't stay as they were. The lowest of those became 2 SiH3* + SiH*, 2.19 eV below the given state, which may be short-lived.", "The layer itself may not last. In rev-vdW-DF2 a structure of it in which a copy rose out of contact with the slab lay 0.14 eV lower, and was set aside."]}, "run_times": ["a search for a fragment's layers with the learned potential PET-MAD (112 atoms): 5,081 s on 16 vCPUs (AMD EPYC).", "anneals by molecular dynamics, and relaxations with a learned potential, and not DFT (107 atoms): 39 s on one shared H100.", "relaxations with a learned potential, and not DFT, 2 runs (107 to 117 atoms): 2 to 46 s each on one shared H100.", "rev-vdW-DF2 relaxation of a slab in our DFT code, 7 runs (107 to 117 atoms): 104 to 272 s each on 16 vCPUs (AMD EPYC).", "rev-vdW-DF2 single point on a slab in our DFT code, with a search for lower electronic states, 4 runs (107 to 117 atoms): 27 to 498 s each on 16 vCPUs (AMD EPYC, Intel Xeon).", "a search for a fragment's poses with the learned potential PET-MAD (117 atoms): 1,559 s on 16 vCPUs (AMD EPYC).", "r²SCAN+rVV10 single point on a slab in our DFT code, with a search for lower electronic states, 2 runs (107 to 117 atoms): 183 to 396 s each on 16 vCPUs (AMD EPYC, Intel Xeon).", "optB88-vdW single point on a slab in our DFT code, with a search for lower electronic states, 2 runs (107 to 117 atoms): 53 to 69 s each on 16 vCPUs (AMD EPYC).", "RPBE single point on a slab in our DFT code, with a search for lower electronic states, 2 runs (107 to 117 atoms): 47 to 77 s each on 16 vCPUs (AMD EPYC, Intel Xeon).", "rev-vdW-DF2 force constants of an adsorbate by finite differences in our DFT code, 2 runs (117 atoms): 408 to 413 s each on 16 vCPUs (AMD EPYC)."]}